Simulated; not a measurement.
{"formula": "In2CrZr2S6", "space_group": "C2/m", "property": "altermagnetism and spin splitting", "method": {"name": "r²SCAN", "program": "dft", "known_error": "Its classing of a given order agreed with a second analysis for all 137 antiferromagnets in our tests, so it is as sure as the calculated order and structure."}, "notes": ["These values belong to the calculated collinear order, which may well not be the real one, and another order would have others.", "The remaining notes are on the crystal's structure and ground state.", "r²SCAN can choose the wrong magnetic order, or give one to a crystal that really has none."], "caution": "The crystal's structure or ground state is in some doubt; see the notes after the results.", "values": {"is_altermagnet": false, "largest_spin_moment_within_a_sphere_μB": 3.27}, "structure": {"cell": {"a": 6.346, "b": 11.029, "c": 7.746, "beta": 105.43}, "sites": [["In", "4g", 0, 0.1656, 0], ["Cr", "2c", 0, 0, 0.5], ["Zr", "4h", 0, 0.33, 0.5], ["S", "4i", 0.26, 0, 0.3156], ["S", "8j", 0.2359, 0.1672, 0.6986]], "relaxed_in": "r²SCAN", "starting_structure": "a calculated one from the Alexandria database"}, "ground_state": {"method": "r²SCAN", "program": "dft", "energy_above_hull_meV_per_atom": 51, "magnetic_order": "antiferromagnetic"}, "notes_on_the_results": {"notes": ["In the calculated order, spins are parallel out to 6.35 Å, and opposed in all of the Cr–Cr pairs at 6.36 Å and in all at 7.75 Å. The real crystal's pattern can be another.", "It isn't an altermagnet, since a translation takes one spin's atoms to the other's, which makes the two spins' bands the same at every k-point. None of the orders that were searched is one.", "The remaining notes are on the crystal's structure and ground state.", "Calculated moments can open a gap as narrow as this crystal's in one that is really a metal, as r²SCAN's do in TaSe₂, though a real gap may also be wider."]}}